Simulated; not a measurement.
{"formula": "C12H24MnN6O8", "space_group": "P-1", "property": "effective masses", "method": {"name": "r²SCAN+rVV10 without spin–orbit coupling or phonons, as the bare bands' conductivity masses, averaged over each edge's carriers at 300 K", "program": "The DFT code and BoltzTraP2 26.3.1"}, "notes": ["A carrier's mass is the harmonic mean over directions.", "The distance to the next band is the least at one k-point, among the states within 0.1 eV of the edge.", "A density-of-states mass is that of one band with both spins which would hold as many carriers.", "The moments are held in their order, which a real crystal may have lost at 300 K. Another order, even of nearly the same energy, can halve or double a heavy mass.", "Values are capped at 50 mₑ. A heavier mass is only rough, and the interpolation's noise can make it far too light.", "Coordinates of k are in the reciprocal axes of the conventional cell.", "The remaining notes are on the crystal's structure and ground state.", "Without a U, the gap in r²SCAN+rVV10 of a compound with moments on an open d shell can be several times too narrow.", "r²SCAN+rVV10 can choose the wrong magnetic order, or give one to a crystal that really has none."], "caution": "Some of these results are doubtful; see the notes after them.", "structure": {"cell": {"a": 6.907, "b": 8.558, "c": 9.054, "alpha": 100.74, "beta": 97.19, "gamma": 117.03}, "sites": [["N", "2i", 0.1004, 0.4894, 0.6643], ["N", "2i", 0.1709, 0.2897, 0.9694], ["N", "2i", 0.2496, 0.6253, 0.9276], ["H", "2i", 0.0439, 0.8543, 0.6581], ["H", "2i", 0.0415, 0.1849, 0.7329], ["H", "2i", 0.016, 0.3743, 0.5736], ["H", "2i", 0.1156, 0.6095, 0.6511], ["H", "2i", 0.2855, 0.8789, 0.648], ["H", "2i", 0.2576, 0.8362, 0.9326], ["H", "2i", 0.3097, 0.425, 0.2037], ["H", "2i", 0.3671, 0.0106, 0.0702], ["H", "2i", 0.3128, 0.136, 0.5553], ["H", "2i", 0.3842, 0.7299, 0.1628], ["H", "2i", 0.3599, 0.3444, 0.5179], ["H", "2i", 0.4166, 0.7085, 0.4588], ["Mn", "1a", 0, 0, 0], ["C", "2i", 0.1193, 0.3064, 0.8299], ["C", "2i", 0.1574, 0.476, 0.8065], ["C", "2i", 0.2688, 0.4409, 0.09], ["C", "2i", 0.3072, 0.6067, 0.0669], ["C", "2i", 0.3348, 0.1396, 0.3254], ["C", "2i", 0.4046, 0.2368, 0.4958], ["O", "2i", 0.1293, 0.8251, 0.5899], ["O", "2i", 0.1537, 0.1195, 0.2472], ["O", "2i", 0.2742, 0.9604, 0.9626], ["O", "2i", 0.451, 0.0788, 0.2676]], "relaxed_in": "r²SCAN+rVV10", "starting_structure": "a measured one from the Crystallography Open Database"}, "values": {"electron_mass_mₑ": 8.5, "electron_masses_by_direction_mₑ": {"at 14° from the normal to the bc plane": 4.8, "at 3° from b": 7.4, "at 2° from the normal to the ab plane": "over 50"}, "electron_density_of_states_mass_mₑ": 5.5, "effective_density_of_conduction_states_at_300_K_per_cm3": 3.3e+20, "conduction_bottom_at": "zone-boundary point k = (0, 0, 0.5)", "distance_to_the_next_conduction_band_of_its_spin_eV": 0.13, "distance_to_the_conduction_bottom_of_the_other_spin_eV": 0.04, "hole_mass_mₑ": 4.4, "hole_masses_by_direction_mₑ": {"along a": 1.5, "at 6° from the normal to the ac plane": "over 50", "at 9° from c": "over 50"}, "hole_density_of_states_mass_mₑ": 4.3, "effective_density_of_valence_states_at_300_K_per_cm3": 2.3e+20, "valence_top_at": "zone-boundary point k = (−0.5, 0.5, 0.5)", "distance_to_the_next_valence_band_of_its_spin_eV": 0.26, "distance_to_the_valence_top_of_the_other_spin_eV": 1.43}, "ground_state": {"method": "r²SCAN+rVV10", "program": "dft", "energy_above_hull_meV_per_atom": 132, "magnetic_order": "ferromagnetic", "kind_of_order_is_decided_in_this_method": false}, "notes_on_the_results": {"notes": ["Electrons, whose edge lies at the zone-boundary point k = (0, 0, 0.5): 4.77 mₑ at 14° from the normal to the bc plane, 7.38 at 3° from b and 160 at 2° from the normal to the ab plane, with a harmonic mean of 8.54. Their density-of-states mass, that of one band with both spins which would hold as many carriers as all their valleys do, is 5.54 mₑ. At the edge's own wavevector, the next band of its spin lies 0.45 eV higher. Among the states within 0.1 eV of the edge, that vertical distance falls to about 0.13 eV. The other spin's edge lies about 0.04 eV higher.", "Holes, whose edge lies at the zone-boundary point k = (−0.5, 0.5, 0.5): 1.52 mₑ along a, 66 at 6° from the normal to the ac plane and 150 at 9° from c, with a harmonic mean of 4.41. Their density-of-states mass, that of one band with both spins which would hold as many carriers as all their valleys do, is 4.33 mₑ. At the edge's own wavevector, the next band of its spin lies 0.39 eV lower. Among the states within 0.1 eV of the edge, that vertical distance falls to about 0.26 eV. The other spin's edge lies about 1.43 eV lower.", "The gap of these bands, 1.31 eV, is well under HSE06's, 3.04, so their edges may be other states than the real ones, or have other shapes.", "The remaining notes are on the crystal's structure and ground state.", "Its volume ends 8% smaller than in the measured structure from which it began. The calculation leaves out thermal and zero-point expansion.", "The magnetic order is undecided, since the lowest states are too close to rank with confidence.", "The gap depends on the order: in r²SCAN+rVV10 and on the same k-points, another state, with opposed spins and no net moment, has a gap that is 0.17 eV wider."], "on_the_method": {"known_error": "We have no test on magnets or on crystals of molecules or on bands as narrow as its electrons' and holes', whose masses depend strongly on the functional, and whose real carriers often hop as small polarons."}}, "run_times": {"this_property": ["r²SCAN+rVV10 single point with band energies, 4 runs (51 atoms, 120 k-points, spin-polarised): from 43 s (bands at 62 k-points) to 86 s (bands at 320 k-points) on 16 vCPUs (AMD EPYC), summing to 4.7 min.", "BoltzTraP2, band interpolation and Boltzmann transport (51 atoms, 6 bands, 321 irreducible k-points): 4 s on 4 vCPUs (AMD EPYC).", "Together these used 76 vCPU-minutes."]}}